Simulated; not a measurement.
{"formula": "Y4MgAu", "space_group": "F-43m", "property": "Bader charges", "method": {"name": "r²SCAN, with Bader's analysis of the density", "program": "our DFT code", "known_error": "In our tests on over 100 crystals, our DFT code's and VASP's mean charges of an element differed by 0.01 e in the median, and by about 0.3 e at most, in perchlorates, where our DFT code's match a calculation with all the electrons."}, "notes": ["Sites are numbered by element in the order of the structure's list, and are given only where an element's atoms differ by 0.05 e or more.", "A Bader charge is not an oxidation state: in a salt it's usually smaller, and in an alloy it also counts how the atoms share the space.", "Our own script averages the atoms' charges, and gives any maximum of the density on a bond between two like atoms of a non-metal or metalloid to those atoms.", "Electrons between the atoms, as in an electride, count as an atom's unless the density has a maximum there.", "The values leave out spin–orbit coupling."], "caution": "The crystal's structure or ground state is in some doubt; see the notes after the results.", "values": {"mean_charges_e": {"Y": 1.04, "Mg": -1.13, "Au": -2.76}, "charges_of_unlike_sites_e": {"Y1": 1.38, "Y2": 0.68, "Y3": 1.18}, "mean_basin_volumes_Å3": {"Y": 23.9, "Mg": 33.6, "Au": 40.0}, "electrons_outside_the_atoms_per_formula_unit": 0.27}, "structure": {"cell": {"a": 14.021}, "sites": [["Y", "16e", 0.1026, 0.1026, 0.1026], ["Y", "24f", 0.3157, 0, 0], ["Y", "24g", 0.5611, 0.25, 0.25], ["Mg", "16e", 0.3294, 0.3294, 0.3294], ["Au", "16e", 0.894, 0.894, 0.894]], "relaxed_in": "r²SCAN", "starting_structure": "a calculated one from the Alexandria database"}, "ground_state": {"method": "r²SCAN", "program": "our DFT code", "energy_above_hull_meV_per_atom": 11, "magnetic_order": "ferromagnetic", "kind_of_order_is_decided_in_this_method": false}, "notes_on_the_results": {"notes": ["The density has maxima away from the nuclei, whose 0.27 electrons per formula unit belong to no atom.", "The remaining notes are on the crystal's structure and ground state.", "The magnetic order is undecided, since the lowest states are too close to rank with confidence. DFT often gives a metal weak moments that the real one lacks, so this one's may not be real."]}, "run_times": {"this_property": ["Our DFT code, r²SCAN single point with Bader charges (24 atoms, 5×5×5 k-mesh, spin-polarised): 2.8 min on 16 vCPUs (Intel Xeon)."]}}